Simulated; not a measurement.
{"formula": "HfRhGa", "space_group": "P-62m", "property": "dilute substitutional solute", "of": {"solute": "Al"}, "method": {"name": "r²SCAN supercell, relaxed in a fixed cell and corrected for its strain", "program": "dft", "known_error": "In pure non-magnetic metals, plain r²SCAN missed 22 measured heats of solution by 0.13 eV on average and up to 0.5, 32 changes of volume by 0.6 Å³ and up to 3.8, with transition metals' the worst, and 18 bindings with a vacancy by 0.07 eV and up to 0.2, and all three heats at saturation were 0.3 to 0.7 eV too high; no compound was checked."}, "notes": ["One atom of Al took the place of one of Ga or Rh or Hf in a supercell of 54 atoms that repeats every 9.7 Å, and the atoms were relaxed in the fixed cell. Each of four unlike sites was calculated.", "An element's sites are numbered in the order in which the structure lists them.", "The values leave out spin–orbit coupling."], "values": {"replaces": "Ga", "heat_of_solution_from_its_element_eV": -0.82, "chemical_potential_of_the_replaced_atom_for_that_heat_from_its_element_eV": -0.73, "heat_of_solution_at_saturation_eV": 0.26, "change_of_volume_Å3_per_solute_atom": 0.6}, "structure": {"cell": {"a": 7.28, "c": 3.237}, "sites": [["Hf", "3f", 0.3894, 0, 0], ["Rh", "1a", 0, 0, 0], ["Rh", "2d", "1/3", "2/3", 0.5], ["Ga", "3g", 0.7239, 0, 0.5]], "relaxed_in": "r²SCAN", "starting_structure": "a calculated one from the Materials Project"}, "ground_state": {"method": "r²SCAN", "program": "dft", "energy_above_hull_meV_per_atom": 0, "magnetic_order": "none"}, "notes_on_the_results": {"notes": ["Its heat of solution on Ga is −0.82 eV, counted from fcc Al (space group Fm-3m), so dissolving it gives off heat. That is for the growth of the host that favours the solute most, with a chemical potential, counted from the element at 0 K, of −0.73 eV for Ga, in equilibrium with solid HfRh (structure by analogy). The heat would be −0.11 eV on Rh2, −0.10 eV on Rh1 and 0.05 eV on Hf, in the growth that favours each. So those differences needn't be site preferences. The Al prefers the site of Ga to that of Rh2 by 0.82 eV where the host is grown poorest in Ga, the site of Ga to that of Rh2 by 0.38 eV where it is poorest in Rh, and the site of Ga to that of Rh2 by 0.50 eV where it is poorest in Hf. At saturation the heat on Ga is 0.26 eV, with chemical potentials, counted from the elements at 0 K, of −0.92 eV for Al and −0.58 eV for Ga, in equilibrium with solid HfGa (structure by analogy) and solid Rh₂HfAl from OQMD. That heat depends on how stable solid HfGa and solid Rh₂HfAl really are, for which only a predicted structure was used. The higher the heat at saturation, the less dissolves.", "With the Al on Ga, relaxing moves the nearest atoms: 4 Rh by up to 0.15 Å inwards; 6 Hf by 0.03 Å outwards on average. The Al ends 0.07 Å off the site, and as nearest neighbours has 4 Rh at 2.48 to 2.65 Å, 6 Hf at 2.93 to 3.06 Å and 1 Ga at 3.06 Å. By the cell's stress and the host's bulk modulus, each atom of Al would swell the crystal by 0.6 Å³, or 4% of a mean atom's volume. The solute is set against the supercell relaxed without it, which lies 0.19 eV under the undistorted crystal. This state has no moments, and no run started with one on the solute.", "On Rh2 the Al would change the volume by +3.4 Å³, and has 3 Ga at 2.65 Å and 6 Hf at 2.88 Å. On Rh1 it would change the volume by +4.0 Å³, and has 6 Ga at 2.57 to 2.69 Å, 1 Rh at 2.91 Å and 3 Hf at 2.98 Å. On Hf it would change the volume by −4.7 Å³, and has 5 Rh at 2.70 to 2.77 Å, 6 Ga at 2.91 to 3.11 Å and 2 Hf at 3.13 to 3.21 Å.", "No site between the atoms was calculated. Each cell was relaxed again after the Al had been pushed 0.3 Å off its place, so that no symmetry could hold it. That gained no more than 0.02 eV. A lower form may still have been missed. Zero-point motion and the entropy of vibrations are left out."]}, "run_times": {"this_property": ["Choice of a supercell: 2 s on 16 vCPUs (AMD EPYC).", "r²SCAN single point (9 atoms, 1,050 k-points): 36 s on 16 vCPUs (AMD EPYC).", "r²SCAN single point, 13 runs: from 31 s (9 atoms, 1,050 k-points) to 7.7 min (54 atoms, 175 k-points) on 16 vCPUs, summing to 42 min.", "r²SCAN relaxation in a fixed cell, 12 runs (54 atoms, 3×3×3 k-mesh): from 45 s (4 steps) to 2.5 min (10 steps) on 16 vCPUs, summing to 18 min.", "Together these used 16 vCPU-hours.", "Its runs, timed or not, include those on the perfect crystal, but not any shared ones behind its elements' energies and its competing phases."]}}